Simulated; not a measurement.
{"formula": "Zr2In3", "space_group": "Fdd2", "property": "optical response and colour of a metal", "method": {"name": "r²SCAN", "program": "dft", "known_error": "In our tests on 21 metals, its reflectance near 633 nm missed the measured one by 4 percentage points in the median, but by 19 to 28 in copper, TiN and AuAl₂, and in an earlier test by 38 in VN."}, "notes": ["The spectrum is that of independent particles, without local fields or spin–orbit coupling. The free electrons' damping isn't calculated, but taken as 0.1 eV. The transitions between bands are smeared by 0.1 eV, and their lifetimes, which would smooth peaks and dips, are left out.", "A reflectance is a flat surface's at normal incidence, and the colour is that of its mirror reflection in daylight. They and ε are means over polarisations. The film is free-standing and has that mean ε, and the sunlight is AM1.5G. The sphere is far smaller than the wavelength, and a value for a range is a mean over photon energy.", "The lowest plasmon is taken as the first energy at which ε₁ rises through zero with an ε₂ under 2, or under 5 if that zero is sharp. The strongest peak of energy loss can lie far higher. Over 8 eV ε₁ often grazes zero, so the plasmon can be many eV wide, and another zero could have counted. Its energy hasn't been tested against measurement."], "structure": {"cell": {"a": 10.306, "b": 14.66, "c": 5.898}, "sites": [["Zr", "16b", 0.0559, 0.1979, 0], ["In", "8a", 0, 0, 0.0979], ["In", "16b", 0.0624, 0.109, 0.5197]], "relaxed_in": "r²SCAN", "starting_structure": "a calculated one from the Alexandria database"}, "values": {"unscreened_plasma_energy_of_free_electrons_eV": 3.1, "least_unscreened_plasma_energy_over_polarisations_eV": 2.54, "polarisation_of_plasmon_and_onset": "along c", "lowest_plasmon_eV": 13.63, "interband_onset_eV": null, "reflectance_percent": {"450 nm": 48, "550 nm": 49, "633 nm": 52, "650 nm": 53}, "permittivity_at_633_nm": {"ε1": 2.5, "ε2": 20}, "interband_ε2": {"0.5 eV": 43, "0.75 eV": 30, "1 eV": 27, "1.25 eV": 25, "1.5 eV": 25, "2 eV": 20, "3 eV": 15, "5 eV": 13}, "colour_CIELAB": {"L*": 76, "a*": 2, "b*": 1, "C*": 2}, "sunlight_absorbed_by_an_opaque_piece_percent": 47, "daylight_through_a_10_nm_film_percent": 25, "width_of_hyperbolic_range_eV": 0.0, "absorption_of_a_small_sphere_in_water_um2_per_um3": {"400 to 700 nm": 13, "700 to 1350 nm": 4.8}, "mean_interband_ε2_from_800_to_2500_nm": 28}, "ground_state": {"method": "r²SCAN", "program": "dft", "energy_above_hull_meV_per_atom": 34, "magnetic_order": "none"}, "notes_on_the_results": {"notes": ["The free electrons' plasma energy is 3.10 eV (2.9 along a, 2.5 along b and 3.7 along c). The plasmon is given for light polarised along c, where the crystal conducts best. That polarisation's ε₁ first rises through zero at 0.96 eV, but with an ε₂ of 28 that is too damped to count as a plasmon. The lowest zero that is sharp, or has little loss, is the plasmon at 13.63 eV.", "For light polarised along c, the ε₂ of the transitions between bands is already over 1 at 0.3 eV, the lowest energy that is looked at, so no onset is given. A clear window, in which it stays under 1 just above the plasmon, is looked for only where the plasmon lies under 5 eV.", "At 633 nm, depending on the polarisation, it reflects 50% along a, 54% along b and 52% along c, a contrast of 4 points.", "The absorption of a small sphere of it in water has no strong, clear peak between 0.5 and 5 eV, but rises to 42 μm² per μm³ by 5 eV. The sphere's plasmon needs ε₁ near −3.5 and a small ε₂.", "From 3.27 eV to 3.73 eV, ε₁ is negative for one polarisation and positive for another, and that is the widest of several such stretches. But to count as hyperbolic it has to be larger in size than ε₂ in both, and no such range is 0.05 eV wide. Within that stretch it comes nearest at 3.52 eV, where ε is 1.2 + 14i along a, 1.8 + 12i along b and −1.2 + 13i along c.", "The remaining notes are on the crystal's structure and ground state.", "The crystal lies 34 meV per atom above another structure of this formula, one from Alexandria in space group P4/m."]}, "run_times": {"this_property": ["r²SCAN single point with independent-particle optics (10 atoms, 324 k-points, 147 bands, k·p interpolation between the k-points): 3.5 min on 4 vCPUs (Intel Xeon)."]}}